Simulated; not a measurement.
{"subject": "A step of wet etching: the Si–H bond of Si(OSiH₃)₃–H, attacked in water by peracetic acid with HF, as an oxidant, with 3 further water molecules", "context": "The cluster is a free molecule that stands for one site of silicon's native oxide, with no lattice to hold it. The etchant is met in mixtures of HF, H₂O₂ and acetic acid. Clusters and etchants are crossed systematically, so this needn't be a workable etch, and one step's rate isn't a film's etch rate.", "cluster_smiles": "[SiH3]O[Si:1](O[SiH3])(O[SiH3])[H:2]", "etchant_smiles": "[OH:3][O:4]C(C)=O.F", "numbered_atoms": "1 is the centre, 2 leaves it, and 3 or an atom like it attacks, and parts from 4. Protons on N, O, S and halogens are free to move, so the names are of the starting forms.", "total_charge": 0, "method": {"search": "A learned potential (OrbMol-v2), with a correction for the solvent that we fitted to DFT, searched at random for the complexes, intermediates and saddles, with protons passing directly or by way of the other molecules. It kept only paths on which the named etchant breaks the named bond, though a water may bind the centre too, and which leave the cluster's other bonds whole. So an attack by another of the molecules, on another bond or on a capping group may be faster. Most of that search ran on a quicker network that we taught to copy the potential, which then refined the lowest. All structures are closed shells, so no path by way of radicals, or of the solid's own electrons and holes, was searched.", "structures_and_vibrations": "B3LYP-D4 in PySCF, in a C-PCM continuum of water with SMD's radii (but at least 2 Å for metals), then converged the lowest candidates, followed each saddle downhill to both its ends by relaxations in short steps, and gave the vibrations, by differences of its forces. Its basis is def2-SVP on H to F, and def2-TZVP on heavier atoms without the main groups' f functions, with diffuse functions on N, chalcogens and halogens. Every structure, vibration and energy here is from DFT or beyond. ", "energies": "Final energies are single points by PySCF, in the def2-TZVPD basis with density fitting, in SMD's continuum of water at 25 °C, with SMD18's radii for Br and I and at least 2 Å for each metal. Elements past Kr have def2's scalar-relativistic core potentials, and there is no other relativity, no spin–orbit coupling and no counterpoise correction. The second continuum is C-PCM, with 1.2 times the van der Waals radii (1.32 Å for H, and at least 2.4 Å for metals) and no surface tensions. The values in a vacuum are on the same structures. There most ions with two or more negative charges don't bind their last electrons, which only the basis holds in. CCSD(T) is a composite estimate of its basis limit in a vacuum, with ωB97M-V's solvation energy added: Hartree–Fock in quadruple zeta, MP2's correlation extrapolated from triple and quadruple zeta (both by PySCF), and Psi4's DLPNO-CCSD(T) less its local MP2 in triple zeta, with its normal cut-offs, but for a tight one on pairs and looser ones on triples. The bases are jun-cc-pV(n+d)Z for H, B to F and Al to Cl, cc-pwCVnZ for the d block, and aug-cc-pwCVnZ less its highest diffuse shell for the heavier p block, with core potentials from Cu on. The d block's outer cores and the heavier p block's d shells are correlated, and other cores are frozen. On 14 small reactions of ours, the local approximation was 0.014 eV (0.6% of their mean size) from canonical CCSD(T) on average, and at most 0.04 eV (3%), and bound every complex a little too weakly.", "charges_and_bond_orders": "Charges, Wiberg's bond orders (both in intrinsic atomic orbitals) and frontier levels are ωB97M-V's in SMD. Atoms are numbered by their lines in that point's own structure, and angles are in degrees.", "free_energies": "A free energy adds to each method's energy the zero-point and thermal terms of a rigid rotor and harmonic oscillator, with Grimme's free-rotor entropy for soft modes, at 1 mol/L. Each state is the lowest arrangement that was found for it, with no symmetry number or entropy of conformers, so values are for one bond. Changes of conformer and of hydrogen bonds, the moves of protons away from an intermediate's centre or within the reactants' and products' complexes, and a metal's uptake of water are all taken to be fast.", "barriers_and_rates": "The barrier is the largest rise in free energy along the path, from the separate reactants, their complex, or any intermediate that is reached before that rise's top. B3LYP-D4, with estimated thermal terms, judges which minima off the path are so reached. But where such a minimum seemed deep enough to raise the barrier, and its way in lay within about 30 kJ/mol of that top, ωB97M-V at 25 °C settles it for all methods. Every method's barrier is along the path that is lowest by ωB97M-V, which needn't be its own lowest. Rates are Eyring's, with no tunnelling or recrossing. The continuum is that of pure water at 25 °C at every temperature, which is a rough stand-in for a hot or concentrated bath, and its own entropy is counted in the energy. Bringing molecules together costs a gas's entropy here, so a barrier from the separate reactants probably grows too fast with temperature, by roughly 15 kJ/mol in 100 K, and these rates give no reliable activation energy."}, "known_errors": "These calculations missed their check against measurements, in every method. On 31 measured rates of molecules in water, ωB97M-V's barriers are 13 kJ/mol (17%) off on average, which is over a hundredfold in rate. It orders 49 of 53 clearly different pairs of molecules' rates rightly, but its differences are about as far off as the measured ones are large. Against 19 etch rates of Si, Ge and their compounds, each taken as one site's barrier, it's 27 kJ/mol (30%) off, and orders only 16 of 21 clear pairs rightly, so it doesn't predict selectivities. Its 22 activation energies are 30 kJ/mol (51%) too low on average. No molecule tested an oxidation, fluoride's attack on Si, or any bond of Si or Ge but Si–O, and nothing tested HfO₂, ZrO₂, a low-k film or any III–V compound but AlN. For Si–Si and Si–H bonds, ωB97M-V's barriers are 4 kJ/mol (5%) off on average against five etch rates of silicon, in baths with no oxidant. In our oxidations by peroxides, ωB97M-V is on average 14 kJ/mol (about 12% of the barrier) above CCSD(T) at 100 highest saddles whose O–O is over 1.7 Å, by up to 49, but on average level with it at 292 shorter ones. So a barrier with a long O–O is probably too high, and its choice between two mechanisms with unlike O–O lengths is unreliable. The products' complex is the lowest oxidised form that was found, which may lie further steps beyond the last saddle. In our own tests, three new searches in place of the one, with an earlier and less thorough way of following them up, moved 102 barriers by 4 kJ/mol (6%) on average, 13 of them by over 10, and by at most 26. Converging and vibrating the structures again in a triple-zeta basis on every atom moved 21 smaller cases' barriers by 1.2 kJ/mol (1.4%) on average, and by at most 4. The forces leave out the grid's response. Adding it, on a finer grid, moved 34 structures' free energies by 0.3 kJ/mol on average (0.4% of a typical barrier), and by at most 3.", "separate_reactants": {"about": "The zero of every level is the cluster alone at 1 mol/L, and the etchant together with its waters at 1 mol/L, each in the continuum. That leaves out the coming together of C₂H₄O₃ and HF from a dilute bath, whose free energy is +7 kJ/mol by ωB97M-V at 1 mol/L, from three waters round each.", "cluster": {"centre": "Si3", "centre's_charge": 1.69, "centre's_neighbours": [{"atoms": "Si3–H11", "group": "H, which leaves", "length_ang": 1.463, "bond_order": 0.85, "charge": -0.19}, {"atoms": "Si3–O2", "group": "O(Si)", "length_ang": 1.627, "bond_order": 0.73, "charge": -1.02, "hydrogen_bonds_accepted": 0, "angle_from_the_leaving_atom": 109}, {"atoms": "Si3–O4", "group": "O(Si)", "length_ang": 1.628, "bond_order": 0.73, "charge": -1.02, "hydrogen_bonds_accepted": 0, "angle_from_the_leaving_atom": 109}, {"atoms": "Si3–O6", "group": "O(Si)", "length_ang": 1.628, "bond_order": 0.73, "charge": -1.02, "hydrogen_bonds_accepted": 0, "angle_from_the_leaving_atom": 109}], "highest_filled_eV": -10.949, "lowest_empty_eV": 0.882}, "etchant_with_its_waters": {"molecules": "C₂H₄O₃ + HF + 3 H₂O", "highest_filled_eV": -11.069}}, "mechanism": "oxidation in several steps", "lowest_path_found": [{"point": "the reactants' complex", "molecules": "Si₄H₁₀O₃ + C₂H₄O₃ + HF + 3 H₂O", "free_energy_at_25_C_kJ_per_mol": {"ωB97M-V": 32.5, "PBE0-D3(BJ)": 30.7, "r²SCAN-D4": 32.4, "LC-ωPBE-D3(BJ)": 29.8, "ωB97M-V in C-PCM": 37.8}, "energy_without_thermal_terms_by_ωB97M-V_kJ_per_mol": -28.8, "centre": "Si3", "centre's_charge": 1.69, "centre's_neighbours": [{"atoms": "Si3–H8", "group": "H, which leaves", "length_ang": 1.467, "bond_order": 0.84, "charge": -0.2}, {"atoms": "Si3–O2", "group": "O(Si)", "length_ang": 1.638, "bond_order": 0.71, "charge": -1.0, "hydrogen_bonds_accepted": 1, "angle_from_the_leaving_atom": 109}, {"atoms": "Si3–O4", "group": "O(Si)", "length_ang": 1.62, "bond_order": 0.74, "charge": -1.01, "hydrogen_bonds_accepted": 0, "angle_from_the_leaving_atom": 111}, {"atoms": "Si3–O6", "group": "O(Si)", "length_ang": 1.622, "bond_order": 0.74, "charge": -1.01, "hydrogen_bonds_accepted": 0, "angle_from_the_leaving_atom": 110}]}, {"point": "saddle 1", "what": "Between the two ends of its descents, Si3–O9 forms and H27 moves from O9 to O16.", "unstable_mode_per_cm": "333i", "that_mode_mostly_changes": ["O9–H27", "O16–H27"], "free_energy_at_25_C_kJ_per_mol": {"ωB97M-V": 73.1, "PBE0-D3(BJ)": 72.3, "r²SCAN-D4": 62.7, "LC-ωPBE-D3(BJ)": 73.1, "ωB97M-V in C-PCM": 78.7}, "energy_without_thermal_terms_by_ωB97M-V_kJ_per_mol": 12.5, "note": "By ωB97M-V, with the thermal terms, it lies under a neighbouring minimum, and so is no barrier from that side.", "centre": "Si3", "centre's_charge": 1.62, "centre's_neighbours": [{"atoms": "Si3–H8", "group": "H, which leaves", "length_ang": 1.472, "bond_order": 0.81, "charge": -0.21}, {"atoms": "Si3–O2", "group": "O(Si)", "length_ang": 1.637, "bond_order": 0.72, "charge": -1.0, "hydrogen_bonds_accepted": 0, "angle_from_the_leaving_atom": 121}, {"atoms": "Si3–O4", "group": "O(Si)", "length_ang": 1.715, "bond_order": 0.58, "charge": -1.01, "hydrogen_bonds_accepted": 1, "angle_from_the_leaving_atom": 95}, {"atoms": "Si3–O6", "group": "O(Si)", "length_ang": 1.646, "bond_order": 0.7, "charge": -1.01, "hydrogen_bonds_accepted": 0, "angle_from_the_leaving_atom": 120}, {"atoms": "Si3–O9", "group": "O(O)", "length_ang": 2.085, "bond_order": 0.29, "charge": -0.44, "hydrogen_bonds_accepted": 1, "angle_from_the_leaving_atom": 74}], "other_changing_bonds": [{"atoms": "O9–H27", "length_ang": 1.277, "bond_order": 0.36}, {"atoms": "O16–H27", "length_ang": 1.152, "bond_order": 0.48}], "other_imaginary_modes_counted_as_real_per_cm": ["12i"]}, {"point": "intermediate 1", "what": "an adduct", "molecules": "Si₄C₂H₁₃O₆⁻ + HF + H₃O⁺ + 2 H₂O", "free_energy_at_25_C_kJ_per_mol": {"ωB97M-V": 76.7, "PBE0-D3(BJ)": 71.1, "r²SCAN-D4": 62.0, "LC-ωPBE-D3(BJ)": 73.8, "ωB97M-V in C-PCM": 83.3}, "energy_without_thermal_terms_by_ωB97M-V_kJ_per_mol": 6.9, "centre": "Si3", "centre's_charge": 1.61, "centre's_neighbours": [{"atoms": "Si3–H8", "group": "H, which leaves", "length_ang": 1.484, "bond_order": 0.8, "charge": -0.22}, {"atoms": "Si3–O2", "group": "O(Si)", "length_ang": 1.658, "bond_order": 0.68, "charge": -1.0, "hydrogen_bonds_accepted": 0, "angle_from_the_leaving_atom": 126}, {"atoms": "Si3–O4", "group": "O(Si)", "length_ang": 1.777, "bond_order": 0.51, "charge": -1.0, "hydrogen_bonds_accepted": 1, "angle_from_the_leaving_atom": 91}, {"atoms": "Si3–O6", "group": "O(Si)", "length_ang": 1.696, "bond_order": 0.62, "charge": -0.99, "hydrogen_bonds_accepted": 1, "angle_from_the_leaving_atom": 120}, {"atoms": "Si3–O9", "group": "O(O)", "length_ang": 1.822, "bond_order": 0.5, "charge": -0.54, "hydrogen_bonds_accepted": 0, "angle_from_the_leaving_atom": 80}]}, {"point": "saddle 2", "what": "Between the two ends of its descents, H8–O9 forms, Si3–H8 breaks, O9–O10 breaks, H34 moves from O16 to O17 and H37 moves from O17 to O13.", "unstable_mode_per_cm": "556i", "that_mode_mostly_changes": ["H8–O9", "O9–O10"], "free_energy_at_25_C_kJ_per_mol": {"ωB97M-V": 114.9, "PBE0-D3(BJ)": 96.1, "r²SCAN-D4": 65.2, "LC-ωPBE-D3(BJ)": 127.1, "ωB97M-V in C-PCM": 121.9}, "energy_without_thermal_terms_by_ωB97M-V_kJ_per_mol": 47.5, "centre": "Si3", "centre's_charge": 1.68, "centre's_neighbours": [{"atoms": "Si3–H8", "group": "H, which leaves", "length_ang": 1.567, "bond_order": 0.56, "charge": -0.18}, {"atoms": "Si3–O2", "group": "O(Si)", "length_ang": 1.69, "bond_order": 0.63, "charge": -0.99, "hydrogen_bonds_accepted": 1, "angle_from_the_leaving_atom": 90}, {"atoms": "Si3–O4", "group": "O(Si)", "length_ang": 1.674, "bond_order": 0.63, "charge": -1.01, "hydrogen_bonds_accepted": 0, "angle_from_the_leaving_atom": 163}, {"atoms": "Si3–O6", "group": "O(Si)", "length_ang": 1.689, "bond_order": 0.62, "charge": -0.99, "hydrogen_bonds_accepted": 1, "angle_from_the_leaving_atom": 95}, {"atoms": "Si3–O9", "group": "O(O)", "length_ang": 1.702, "bond_order": 0.67, "charge": -0.54, "hydrogen_bonds_accepted": 0, "angle_from_the_leaving_atom": 64}], "other_changing_bonds": [{"atoms": "H8–O9", "length_ang": 1.746, "bond_order": 0.19}, {"atoms": "O9–O10", "length_ang": 1.66, "bond_order": 0.69}, {"atoms": "O16–H34", "length_ang": 1.056, "bond_order": 0.6}, {"atoms": "O17–H34", "length_ang": 1.453, "bond_order": 0.23}]}, {"point": "the products' complex", "molecules": "Si₄H₁₀O₄ + C₂H₄O₂ + F⁻ + H₃O⁺ + 2 H₂O", "free_energy_at_25_C_kJ_per_mol": {"ωB97M-V": -425.7, "PBE0-D3(BJ)": -428.5, "r²SCAN-D4": -427.8, "LC-ωPBE-D3(BJ)": -434.0, "ωB97M-V in C-PCM": -417.2}, "energy_without_thermal_terms_by_ωB97M-V_kJ_per_mol": -503.3, "centre": "Si3", "centre's_charge": 1.94, "centre's_neighbours": [{"atoms": "Si3–H8", "group": "H(O), which leaves", "length_ang": 2.862, "bond_order": 0, "charge": 0.39}, {"atoms": "Si3–O2", "group": "O(Si)", "length_ang": 1.625, "bond_order": 0.72, "charge": -1.01, "hydrogen_bonds_accepted": 0}, {"atoms": "Si3–O4", "group": "O(Si)", "length_ang": 1.614, "bond_order": 0.73, "charge": -1.01, "hydrogen_bonds_accepted": 0}, {"atoms": "Si3–O6", "group": "O(Si)", "length_ang": 1.621, "bond_order": 0.73, "charge": -1.01, "hydrogen_bonds_accepted": 0}, {"atoms": "Si3–O9", "group": "OH", "length_ang": 1.627, "bond_order": 0.76, "charge": -0.91, "hydrogen_bonds_accepted": 0}]}], "barrier": {"at_25_C_kJ_per_mol": {"ωB97M-V": 114.9, "PBE0-D3(BJ)": 96.1, "r²SCAN-D4": 65.2, "LC-ωPBE-D3(BJ)": 127.1, "ωB97M-V in C-PCM": 121.9}, "range_over_the_methods_kJ_per_mol": 61.9, "that_range_as_percent_of_ωB97M-V's_barrier": 54, "by_ωB97M-V_it_runs": "from the separate reactants to saddle 2", "its_parts_by_ωB97M-V_kJ_per_mol": {"energy_in_a_vacuum": 49.3, "the_continuum": -1.7, "zero_point_energy": 3.4, "thermal_enthalpy": -4.6, "minus_T_times_entropy": 68.5}, "the_same_rise_by_the_structures'_B3LYP-D4_kJ_per_mol": 93.4}, "rates": [{"celsius": 25, "barrier_by_ωB97M-V_kJ_per_mol": 114.9, "log10_of_the_rate_per_second_with_1_mol_per_L_of_etchant_with_its_parts_together": {"ωB97M-V": -7.3, "PBE0-D3(BJ)": -4.0, "r²SCAN-D4": 1.4, "LC-ωPBE-D3(BJ)": -9.5, "ωB97M-V in C-PCM": -8.6}}, {"celsius": 80, "barrier_by_ωB97M-V_kJ_per_mol": 127.1, "log10_of_the_rate_per_second_with_1_mol_per_L_of_etchant_with_its_parts_together": {"ωB97M-V": -5.9, "PBE0-D3(BJ)": -3.1, "r²SCAN-D4": 1.4, "LC-ωPBE-D3(BJ)": -7.7, "ωB97M-V in C-PCM": -7.0}}], "net_reaction": {"about": "That bond's reaction with the neutral reagent, between separate molecules in the continuum with no explicit water, each at 1 mol/L but for water, which is pure. The path's own products may differ from these, as by taking up water. Against eight measured equilibria, ωB97M-V's net reactions are 28 kJ/mol (109%) too favourable for the four in which HF replaces a borate's OH, and 6 (47%) off on average for the rest.", "smiles": "CC(=O)OO + [SiH3]O[SiH](O[SiH3])O[SiH3] >> CC(=O)O + O[Si](O[SiH3])(O[SiH3])O[SiH3]", "free_energy_at_25_C_kJ_per_mol": {"ωB97M-V": -446.1, "PBE0-D3(BJ)": -437.6, "r²SCAN-D4": -435.1, "LC-ωPBE-D3(BJ)": -448.0, "CCSD(T)": -455.3, "ωB97M-V in C-PCM": -442.2}, "energy_without_thermal_terms_by_ωB97M-V_kJ_per_mol": -455.8}, "starts_in_the_search": 7578, "series": ["Si–H, with SiH₃ or OSiH₃ on the centre, in which what changes is the number of OSiH₃ groups on the centre", "Si(OSiH₃)₃–H with each etchant"], "structures_ang": {"the separate cluster": ["Si 1.276 -0.475 -2.249", "O 0.045 0.480 -1.705", "Si -1.075 0.769 -0.561", "O -0.399 1.595 0.669", "Si 0.950 1.862 1.581", "O -1.669 -0.642 -0.009", "Si -1.509 -1.902 1.044", "H 1.302 -1.741 -1.478", "H 2.558 0.246 -2.074", "H 1.051 -0.760 -3.684", "H -2.163 1.560 -1.137", "H 2.108 1.162 0.973", "H 0.714 1.347 2.949", "H 1.207 3.319 1.628", "H -1.102 -3.111 0.291", "H -2.815 -2.134 1.702", "H -0.480 -1.574 2.061"], "the reactants' complex": ["Si -1.941 1.266 0.055", "O -1.233 0.231 -1.039", "Si -0.362 0.286 -2.425", "O 1.036 -0.489 -2.158", "Si 2.209 -1.563 -2.590", "O -0.090 1.840 -2.799", "Si 0.944 3.079 -3.140", "H -1.121 -0.367 -3.497", "O 0.772 -1.085 2.038", "O 0.986 0.172 1.391", "C 2.167 0.230 0.720", "C 2.374 1.609 0.171", "O 2.927 -0.706 0.626", "F -2.974 -3.075 1.552", "O -1.051 -0.407 4.043", "O -0.711 -2.251 0.272", "O -3.370 -1.497 3.319", "H -2.210 0.488 1.280", "H -1.038 2.402 0.338", "H -3.211 1.770 -0.517", "H 3.520 -0.881 -2.537", "H 2.188 -2.711 -1.658", "H 1.950 -2.039 -3.971", "H 0.479 3.746 -4.377", "H 2.314 2.548 -3.334", "H 0.930 4.040 -2.014", "H -0.991 -1.479 -0.257", "H 2.890 1.534 -0.795", "H 3.024 2.157 0.872", "H 1.428 2.154 0.070", "H -3.148 -2.410 2.324", "H 0.187 -1.581 1.357", "H -0.710 -0.747 4.884", "H -0.374 -0.653 3.372", "H -1.531 -2.581 0.700", "H -2.502 -1.100 3.627", "H -3.758 -1.929 4.096"], "saddle 1": ["Si -1.637 -2.436 -1.491", "O -1.784 -1.203 -0.418", "Si -1.119 0.041 0.412", "O -2.558 0.889 0.801", "Si -4.059 0.917 0.122", "O -0.403 1.180 -0.537", "Si -0.586 2.608 -1.317", "H -0.691 -0.118 1.811", "O 0.730 -0.922 0.356", "O 1.210 -1.205 -0.968", "C 2.187 -2.131 -0.992", "C 2.547 -2.478 -2.404", "O 2.680 -2.618 0.008", "F 0.835 2.440 2.720", "O -1.542 2.825 2.442", "O 2.287 0.720 1.236", "O 3.743 -1.189 2.248", "H -2.981 -3.042 -1.650", "H -1.172 -1.931 -2.804", "H -0.698 -3.468 -0.992", "H -4.813 -0.318 0.450", "H -4.777 2.090 0.676", "H -3.973 1.049 -1.354", "H -1.844 3.285 -0.916", "H 0.565 3.481 -0.984", "H -0.611 2.366 -2.780", "H 1.536 -0.039 0.805", "H 2.173 -1.734 -3.118", "H 3.639 -2.578 -2.482", "H 2.093 -3.456 -2.633", "H -0.166 2.590 2.577", "H -1.693 3.685 2.016", "H -2.009 2.160 1.872", "H 2.929 0.140 1.754", "H 1.814 1.331 1.850", "H 4.706 -1.137 2.148", "H 3.440 -1.789 1.534"], "intermediate 1": ["Si -1.675 -2.335 -1.963", "O -1.642 -1.144 -0.841", "Si -0.804 -0.341 0.343", "O -2.187 0.726 0.667", "Si -3.737 0.598 0.120", "O 0.145 0.943 -0.229", "Si -0.282 2.236 -1.182", "H -0.730 -0.727 1.774", "O 0.628 -1.467 0.291", "O 1.142 -1.614 -1.052", "C 2.435 -1.931 -1.097", "C 2.896 -2.127 -2.511", "O 3.146 -2.054 -0.111", "F 0.544 2.443 3.265", "O -1.701 2.483 2.548", "O 2.068 1.422 1.514", "O 3.056 -0.754 2.272", "H -1.047 -3.581 -1.461", "H -3.101 -2.611 -2.270", "H -0.995 -1.903 -3.208", "H -3.840 0.828 -1.341", "H -4.334 -0.722 0.445", "H -4.520 1.652 0.815", "H -1.253 1.809 -2.215", "H -0.862 3.330 -0.369", "H 0.963 2.713 -1.826", "H 1.417 1.199 0.778", "H 3.730 -1.435 -2.703", "H 3.278 -3.154 -2.611", "H 2.090 -1.956 -3.235", "H -0.503 2.458 2.914", "H -1.897 3.356 2.168", "H -1.889 1.810 1.818", "H 2.475 0.515 1.865", "H 1.507 1.833 2.249", "H 2.996 -1.311 1.455", "H 2.482 -1.186 2.924"], "saddle 2": ["Si -3.666 0.180 0.406", "O -2.141 0.139 1.070", "Si -0.637 -0.090 0.335", "O -1.243 -0.379 -1.198", "Si -1.478 -1.283 -2.536", "O 0.078 1.406 0.016", "Si -0.014 2.333 -1.369", "H 0.026 -0.274 1.744", "O 0.461 -1.384 0.469", "O 0.785 -2.300 -0.877", "C 1.965 -2.021 -1.377", "C 2.296 -2.860 -2.587", "O 2.740 -1.174 -0.934", "F 0.421 1.746 4.030", "O -1.819 1.035 3.618", "O 1.826 1.953 1.864", "O 3.249 -0.077 1.502", "H -3.785 1.270 -0.589", "H -4.000 -1.116 -0.229", "H -4.597 0.433 1.531", "H -0.292 -1.255 -3.424", "H -1.819 -2.687 -2.203", "H -2.623 -0.688 -3.273", "H 0.591 1.623 -2.518", "H -1.420 2.681 -1.669", "H 0.759 3.563 -1.081", "H 1.130 1.834 1.138", "H 3.201 -3.445 -2.362", "H 1.476 -3.533 -2.866", "H 2.526 -2.182 -3.424", "H -0.566 1.439 3.831", "H -2.439 1.774 3.735", "H -1.953 0.709 2.688", "H 2.462 1.118 1.756", "H 1.332 1.874 2.732", "H 4.194 0.124 1.409", "H 2.976 -0.486 0.640"], "the products' complex": ["Si 0.558 -0.630 4.374", "O 0.633 -1.104 2.798", "Si 0.239 -0.812 1.249", "O -1.328 -0.437 1.156", "Si -2.672 0.491 1.328", "O 1.133 0.416 0.683", "Si 2.602 1.153 0.563", "H -0.902 -2.783 -0.486", "O 0.490 -2.166 0.382", "O -1.452 1.230 -1.660", "C -0.445 1.946 -1.648", "C -0.437 3.280 -0.965", "O 0.697 1.606 -2.199", "F 0.893 -0.676 -3.289", "O -1.450 -1.087 -2.808", "O -1.623 -3.012 -1.124", "O 2.197 -2.183 -1.591", "H -0.808 -0.145 4.689", "H 0.888 -1.798 5.221", "H 1.535 0.458 4.614", "H -2.320 1.928 1.294", "H -3.297 0.175 2.636", "H -3.624 0.163 0.244", "H 3.375 0.910 1.805", "H 2.387 2.605 0.387", "H 3.347 0.604 -0.593", "H 1.190 -2.167 -0.345", "H -1.423 3.754 -1.060", "H -0.248 3.107 0.107", "H 0.353 3.931 -1.358", "H 0.715 0.680 -2.622", "H -0.441 -1.034 -3.080", "H -1.562 -0.206 -2.316", "H -1.560 -1.853 -2.130", "H -2.444 -2.993 -0.608", "H 3.041 -1.753 -1.382", "H 1.764 -1.597 -2.267"]}, "run_times": ["search by a learned potential (OrbMol-v2) plus a model of solvation (37 atoms): 1,257 s on 32 vCPUs (AMD EPYC).", "convergence of saddles, with the descents to their ends, by B3LYP-D4 in C-PCM water, in PySCF, 3 runs (37 atoms): 1,603 to 2,136 s each on 16 vCPUs (AMD EPYC, Intel Xeon).", "relaxation of the lowest candidates by B3LYP-D4 in C-PCM water, in PySCF, 4 runs (37 atoms): 97 to 1,192 s each on 16 vCPUs (AMD EPYC, Intel Xeon).", "vibrations by B3LYP-D4 in C-PCM water, in PySCF, 10 runs (37 atoms): 733 to 1,258 s each on 32 vCPUs (AMD EPYC).", "def2-TZVPD single points in PySCF, in four functionals in SMD water, and in ωB97M-V also in C-PCM and a vacuum, 6 runs (37 atoms): 1,345 to 1,888 s each on 8 vCPUs (AMD EPYC, Intel Xeon).", "search by a learned potential (OrbMol-v2) plus a model of solvation, 3 runs (17 to 20 atoms): 213 to 1,059 s each on 16 vCPUs (AMD EPYC).", "relaxation of the lowest candidates by B3LYP-D4 in C-PCM water, in PySCF, 2 runs (17 to 18 atoms): 175 to 395 s each on 8 vCPUs (AMD EPYC).", "vibrations by B3LYP-D4 in C-PCM water, in PySCF, 3 runs (17 to 20 atoms): 191 to 315 s each on 16 vCPUs (AMD EPYC).", "relaxation of the lowest candidates by B3LYP-D4 in C-PCM water, in PySCF, 3 runs (8 to 20 atoms): 30 to 468 s each on 4 vCPUs (AMD EPYC).", "search by a learned potential (OrbMol-v2) plus a model of solvation, 2 runs (8 to 9 atoms): 22 to 279 s each on 4 vCPUs (AMD EPYC).", "vibrations by B3LYP-D4 in C-PCM water, in PySCF, 2 runs (8 to 9 atoms): 50 to 58 s each on 4 vCPUs (AMD EPYC).", "def2-TZVPD single points in PySCF, in four functionals in SMD water, and in ωB97M-V also in C-PCM and a vacuum, 5 runs (8 to 20 atoms): 44 to 372 s each on 4 vCPUs (AMD EPYC)."]}